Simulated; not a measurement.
{"material": "Pnma YAlO₃(100) on Fm-3m Au(110)", "what": "A dielectric film's permittivity, and the inverse capacitance of its ideal interface, calculated in r²SCAN+rVV10", "check_against_measurements": "The interface capacitance from this method failed its check against measurements, so it is only an ideal, abrupt interface's and shouldn't be taken for a real device's. On six measured capacitors it did worse than guessing, being about 60 m²/F too low for two of amorphous Al₂O₃, for which sapphire stood in, and from 7 too low to 9 too high for the others. The permittivities were far better than guessing, but also missed the bars that were set beforehand: the static one through a few crystals with soft modes, and the electronic one narrowly.", "cell": {"method": "Both lattices are from r²SCAN+rVV10 in VASP, and the electrode is strained to fit the film. This is the pair's smallest fit, whose faces needn't be those that would grow. The learned potential PET-MAD, with D3's dispersion, relaxed 32 placings and chose the endings and how the two lie. r²SCAN+rVV10 in our DFT code then relaxed the stack to 0.01 eV/Å, within any symmetry that it nearly had, and with the electrode's last 3 Å held where that potential left it. The DFT runs have no spin. It wasn't searched for unstable modes, and nothing tests whether the two would react.", "film": {"bulk_lattice_lengths_A": [5.308, 7.359, 5.168], "atoms": 90, "thickness_between_outer_atoms_A": 23.1, "plane_at_the_interface_before_relaxing": "2 O"}, "electrode": {"bulk_lattice_lengths_A": [4.112, 4.112, 4.112], "atoms": 21, "thickness_between_outer_atoms_A": 8.2, "plane_at_the_interface_before_relaxing": "3 Au", "strain_in_the_plane": "+3.3% and +2.6%"}, "shortest_distance_across": "2.23 Å, from the electrode's Au to the film's O"}, "definitions": "The permittivity is along the film's normal. For a film of thickness t, 1/C per area is t/(ε ε₀) plus this one interface's inverse capacitance, and a capacitor's other interface adds its own. t counts from where the film would begin if all its atoms had the density of its middle, and each Å by which that plane is moved into the film adds 11.29/ε m²/F. A negative value only means that the film acts thinner than t. The added oxide thickness is the same quantity in Å of SiO₂. The electrode's imperfect screening is included. A small part of that, the Fermi level's rise within its bands, was worked out from its levels outside the program. Here t counts from 1.55 Å above the electrode's highest atom. Our DFT code's own output counts t from the input's dielectric_boundary, midway between the two sides, and lacks that small part, so it prints another value.", "with_relaxed_ions": {"method": "r²SCAN+rVV10, on 5×4 k-points with 0.15 eV of Gaussian smearing. A charged sheet over the film draws in 3×10¹² electrons per cm², and the values come from a straight line through the potential's change in the film. The ions relax in its field, at 0 K, with the film free along its normal and in shear but clamped in its plane. Constant forces cancel those that the first relaxation left.", "program": "Our DFT code (PAW, 500 eV)", "known_error": "The permittivity was a median of 4% from measurements at room temperature, on 39 crystals, but four of the five measured above 30 came out 18 to 110% too high. The inverse capacitance failed its check, and in trials on about 40 stacks a thicker film, a tighter relaxation or an electrode's finer k-mesh moved it by up to 0.8 m²/F, but for one that then fell into another structure.", "errors_from_the_lines_bend_and_any_leak_alone": {"permittivity": 0.06, "inverse_capacitance_m2_per_F": 0.04}, "static_permittivity": 15.9, "inverse_interface_capacitance_m2_per_F": 1.8, "added_oxide_thickness_A": 0.6}, "with_frozen_ions": {"method": "r²SCAN+rVV10, on 5×4 k-points with 0.15 eV of Gaussian smearing. A charged sheet over the film draws in 3×10¹² electrons per cm², and the values come from a straight line through the potential's change in the film. The ions are frozen.", "program": "Our DFT code (PAW, 500 eV)", "known_error": "The permittivity was 5% too high on average, against 36 measured crystals. This inverse capacitance wasn't compared with measurements. A k-mesh twice as fine moved it by up to 0.3 m²/F on ten electrodes. VASP repeated it within 0.5 on five of the six stacks that had a value in both codes.", "errors_from_the_lines_bend_and_any_leak_alone": {"permittivity": 0.001, "inverse_capacitance_m2_per_F": 0.01}, "electronic_permittivity": 3.89, "inverse_interface_capacitance_m2_per_F": 2.2, "added_oxide_thickness_A": 0.8}, "bulk_crystal": {"method": "The dielectric response of the film's bulk crystal in r²SCAN+rVV10, along the film's normal, at 0 K and in a fixed cell", "program": "our DFT code", "known_error": "Against measurements, the electronic value was 5% too high on average (41 crystals). The static one was a median of 5% off (43), but up to 60% too high where a mode is soft, and over three times too high in rutile.", "pressure_at_this_lattice_GPa": 0.2, "static_permittivity": 16.0, "electronic_permittivity": 3.89}, "structure": {"about": "As relaxed above. The first 90 atoms are the film's.", "cell_in_the_plane_A": [[5.168, 0.0], [0.0, 7.359]], "symbols": "O O Y O Al Al O Y O O O O Y O Al Al O Y O O O O Y O Al Al O Y O O O O Y O Al Al O Y O O O O Y O Al Al O Y O O O O Y O Al Al O Y O O O O Y O Al Al O Y O O O O Y O Al Al O Y O O O O Y O Al Al O Y O O Au Au Au Au Au Au Au Au Au Au Au Au Au Au Au Au Au Au Au Au Au", "positions_A": "3.51 3.54 39.27; 3.51 0.10 39.27; 2.71 5.50 38.62; 0.41 1.82 38.56; 5.03 0.08 38.27; 5.03 3.56 38.27; 4.94 5.50 38.35; 2.60 1.82 38.21; 1.49 3.95 37.33; 1.49 7.05 37.33; 4.12 3.35 36.71; 4.12 0.29 36.71; 0.10 5.50 36.02; 2.14 1.82 35.83; 2.57 0.00 35.72; 2.57 3.63 35.72; 2.99 5.50 35.67; 5.11 1.82 35.37; 1.06 3.98 34.61; 1.06 7.01 34.61; 3.63 3.34 34.12; 3.63 0.29 34.12; 2.52 5.50 33.35; 0.43 1.82 33.14; -0.01 -0.03 33.03; -0.01 3.67 33.03; 4.73 5.50 32.93; 2.65 1.82 32.75; 1.52 3.99 31.95; 1.52 7.01 31.95; 4.11 3.34 31.47; 4.11 0.30 31.47; 0.06 5.50 30.66; 2.15 1.82 30.49; 2.58 -0.03 30.38; 2.58 3.66 30.38; 3.02 5.50 30.26; 5.11 1.82 30.10; 1.07 3.98 29.28; 1.07 7.01 29.28; 3.65 3.33 28.82; 3.65 0.30 28.82; 2.52 5.50 28.00; 0.43 1.82 27.83; 0.00 -0.02 27.72; 0.00 3.66 27.72; 4.74 5.50 27.61; 2.64 1.82 27.44; 1.52 3.98 26.63; 1.52 7.01 26.63; 4.10 3.34 26.16; 4.10 0.30 26.16; 0.06 5.50 25.35; 2.15 1.82 25.18; 2.58 -0.02 25.07; 2.58 3.66 25.06; 3.01 5.50 24.96; 5.11 1.82 24.79; 1.06 3.98 23.97; 1.06 7.02 23.97; 3.65 3.33 23.50; 3.65 0.31 23.50; 2.52 5.50 22.70; 0.43 1.82 22.52; 0.00 -0.01 22.41; 0.00 3.65 22.41; 4.74 5.50 22.31; 2.64 1.82 22.11; 1.53 3.98 21.33; 1.53 7.02 21.33; 4.11 3.34 20.82; 4.11 0.30 20.82; 0.06 5.50 20.08; 2.17 1.82 19.84; 2.59 -0.02 19.73; 2.59 3.66 19.73; 3.02 5.50 19.61; 5.08 1.81 19.43; 1.03 3.97 18.74; 1.04 7.03 18.73; 3.63 3.34 18.08; 3.64 0.31 18.08; 2.57 5.50 17.31; 0.32 1.82 17.16; 0.10 7.26 17.18; 0.09 3.74 17.20; 4.74 5.50 16.96; 2.51 1.83 16.63; 1.59 3.85 16.17; 1.62 7.17 16.18; 2.57 6.78 6.00; 5.15 6.78 7.13; 2.57 6.79 8.74; 5.15 6.80 10.05; 2.54 6.77 11.46; 5.09 6.78 12.98; 2.53 6.81 14.15; 4.29 1.88 6.00; 1.70 1.88 7.13; 4.29 1.88 8.74; 1.72 1.88 10.04; 4.31 1.89 11.45; 1.68 1.87 12.90; 4.25 1.88 14.21; 0.84 4.33 6.00; 3.43 4.33 7.13; 0.84 4.34 8.74; 3.42 4.33 10.06; 0.83 4.36 11.45; 3.44 4.34 12.99; 0.83 4.29 14.12"}, "run_times": ["structure search with the learned potential PET-MAD and D3 (111 atoms): 169 s on 16 vCPUs (AMD EPYC).", "r²SCAN+rVV10 relaxation of the stack in our DFT code (111 atoms): 502 s on 16 vCPUs (AMD EPYC).", "r²SCAN+rVV10 gating of the stack with frozen ions in our DFT code (111 atoms): 617 s on 16 vCPUs (AMD EPYC).", "r²SCAN+rVV10 gating of the stack with relaxed ions in our DFT code (111 atoms): 1,678 s on 32 vCPUs (AMD EPYC).", "r²SCAN+rVV10 dielectric response of the bulk crystal in our DFT code (20 atoms): 76 s on 16 vCPUs (AMD EPYC)."]}